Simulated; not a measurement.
{"formula": "Sc3GaAl3", "space_group": "Imm2", "property": "orbital make-up of the electronic states", "method": {"name": "r²SCAN, with Löwdin's projections of the states", "program": "our DFT code", "known_error": "In our tests on 61 crystals, our DFT code and VASP agreed within 0.05 eV on a centre and 1 point on a share nine times in ten, but another choice of orbitals often changes a share by 10 to 60% of itself, and typically moves a centre by 0.1 eV, or by 0.3 for an early metal's d and 0.7 for a metal's p."}, "notes": ["Our DFT code projects the states on free atoms' orbitals, made orthogonal by Löwdin's method, and our own script averages over energy, so counts and shares are approximate.", "A shell's centre is the mean energy of the middle 80% of its filled states, over all its element's atoms, and its marks are the means around their 10% and 90% points. Its count includes its share of the bonds, so a formally empty shell has one too.", "Energies are from the Fermi level, and states are counted down to −17 eV. A shell may have gaps between its marks, so its centre is a mean and needn't be a level. Weight in a distant band can pull a mark far out, and the centre too.", "Densities of states are of both spins, and are converged to about 5%, except beside narrow peaks and in dips. Those at the Fermi level are averaged over about 0.1 eV, so beside a steep edge they take in its tail.", "The rest of the states lies in shells that aren't named, such as most elements' outer s, or in no orbital, as between the atoms. Most metals' empty p shells aren't projected on, so their neighbours' counts and shares take in part of that weight.", "The d shell of Sc is wide enough to take in part of the neighbours' states, so its weight in the filled states and at the Fermi level can be too high.", "The remaining notes are on the crystal's structure and ground state.", "r²SCAN can give a metal moments that are too large, or that the real one lacks, and can choose the wrong order."], "caution": "The crystal's structure or ground state is in some doubt; see the notes after the results.", "values": {"filled_shells": {"Sc 3d": {"electrons_per_atom": 1.9, "centre_eV": -1.47, "lower_mark_eV": -4.7, "upper_mark_eV": -0.2}, "Ga 4s": {"electrons_per_atom": 1.0, "centre_eV": -7.15, "lower_mark_eV": -9.2, "upper_mark_eV": -3.1}, "Ga 4p": {"electrons_per_atom": 2.4, "centre_eV": -3.19, "lower_mark_eV": -6.8, "upper_mark_eV": -0.9}, "Al 3p": {"electrons_per_atom": 2.4, "centre_eV": -2.82, "lower_mark_eV": -6.6, "upper_mark_eV": -0.8}}, "states_at_the_fermi_level_per_eV_per_atom": 0.5, "mean_states_per_eV_per_atom_in_ranges_from_the_fermi_level": {"−1.5 to 0 eV": 0.56, "−0.3 to 0 eV": 0.55, "0 to 0.3 eV": 0.54, "0 to 1.5 eV": 0.54}, "shares_at_the_fermi_level_percent": {"Sc 3d": 68, "Al 3p": 18, "Ga 4p": 6, "Ga 4s": 1, "the rest": 8}, "states_at_the_fermi_level_per_eV_per_atom_of_its_element": {"Sc 3d": 0.79, "Ga 4s": 0.022, "Ga 4p": 0.19, "Al 3p": 0.2}}, "structure": {"cell": {"a": 3.295, "b": 4.341, "c": 18.678}, "sites": [["Sc", "2a", 0, 0, 0], ["Sc", "2a", 0, 0, 0.396], ["Sc", "2b", 0, 0.5, 0.1966], ["Ga", "2b", 0, 0.5, 0.63], ["Al", "2a", 0, 0, 0.5556], ["Al", "2a", 0, 0, 0.8395], ["Al", "2b", 0, 0.5, 0.7642]], "relaxed_in": "r²SCAN", "starting_structure": "a calculated one from the Alexandria database"}, "ground_state": {"method": "r²SCAN", "program": "our DFT code", "energy_above_hull_meV_per_atom": 65, "magnetic_order": "ferromagnetic", "kind_of_order_is_decided_in_this_method": false}, "notes_on_the_results": {"notes": ["Within 1.5 eV of the Fermi level the density of states, per eV and atom and averaged over about 0.1 eV, is highest (0.75) at −0.45 eV. Within 1.5 eV of the Fermi level it is lowest (0.44) at +0.80 eV.", "The remaining notes are on the crystal's structure and ground state.", "The magnetic order is undecided, since the lowest states are too close to rank with confidence."]}, "run_times": {"this_property": ["Our DFT code, r²SCAN single point with density of states (7 atoms, 11×11×11 k-mesh, 20×20×20 k-mesh for the density of states, spin-polarised): 2.3 min on 16 vCPUs (AMD EPYC)."]}}